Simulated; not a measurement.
{"material": "amorphous Al₅₀Si₅₀ oxynitride with 10% N", "nominal_atomic_percent": {"Al": 18.75, "N": 6.25, "O": 56.25, "Si": 18.75}, "how_its_cells_were_made": "The learned potential PET-MAD-S 1.6 cooled 6 melts of about 96 atoms (starting temperature 3900 to 4400 K) at 86 to 98 K/ps, with its pressure corrected to DFT's, to 45% of their starting temperature, and then to 300 K in a few ps. VASP, in r²SCAN+rVV10 without spin, then relaxed each glass's atoms and volume at 0 K. Springs kept the hot anions from pairing. So fast a quench leaves more disorder than a real glass has, and the composition may really crystallise or unmix.", "cell": "Number 6 of 6. One cell's values scatter about the glass's.", "atoms_in_the_cell": {"Al": 18, "N": 6, "O": 54, "Si": 18}, "structure": {"method": "A learned potential's quench, last relaxed in r²SCAN+rVV10 by our DFT code.", "cubic_cell_side_angstrom": 10.495, "positions_angstrom": {"Al": [[8.87, 9.23, 9.21], [6.23, 3.01, 3.99], [1.45, 5.47, 1.59], [7.9, 6.55, 0.35], [6.24, 3.59, 0.72], [2.7, 5.22, 5.12], [1.23, 3.54, 3.56], [8.73, 6.4, 5.55], [6.88, 10.28, 4.26], [3.5, 6.67, 7.33], [2.91, 0.74, 0.94], [9.27, 4.53, 3.67], [8.88, 1.74, 3.37], [1.1, 4.33, 9.2], [0.56, 7.34, 10.22], [7.9, 1.25, 0.84], [8.58, 9.32, 1.74], [4.53, 5.48, 10.29]], "N": [[7.67, 7.77, 1.63], [4.68, 9.11, 4.02], [5.86, 1.25, 3.76], [3.52, 5.24, 1.52], [3.64, 2.05, 2.02], [4.04, 2.38, 7.68]], "O": [[8.0, 0.31, 2.58], [10.3, 3.19, 9.94], [1.51, 8.25, 9.09], [4.33, 8.03, 6.64], [9.29, 7.61, 9.95], [6.24, 9.81, 5.98], [5.25, 10.49, 8.22], [4.07, 7.74, 1.74], [10.24, 9.4, 2.21], [10.01, 2.38, 6.68], [5.83, 6.41, 3.15], [9.56, 4.78, 5.46], [3.77, 6.26, 8.99], [7.44, 8.95, 8.28], [1.14, 7.35, 1.5], [2.41, 3.4, 9.6], [3.35, 6.37, 3.97], [3.8, 1.18, 9.99], [4.62, 10.29, 1.58], [6.22, 1.75, 1.13], [8.38, 10.21, 0.14], [7.71, 2.88, 10.35], [3.79, 0.11, 6.1], [2.38, 9.63, 2.22], [9.93, 7.51, 5.92], [10.23, 10.01, 8.47], [8.42, 4.58, 8.54], [4.82, 3.65, 10.15], [0.98, 5.63, 10.33], [10.25, 2.72, 3.85], [1.98, 6.63, 6.17], [1.23, 1.03, 0.54], [5.28, 3.52, 5.32], [1.35, 9.13, 6.55], [7.48, 8.57, 4.09], [1.44, 3.91, 5.39], [2.97, 3.9, 3.71], [7.65, 3.23, 6.38], [3.71, 4.99, 6.58], [7.73, 0.91, 7.52], [9.44, 1.97, 1.52], [6.33, 5.49, 0.24], [7.91, 3.33, 3.41], [5.48, 3.81, 2.47], [0.43, 5.16, 3.1], [1.24, 3.44, 1.65], [8.36, 1.01, 4.99], [8.89, 5.11, 0.62], [2.4, 0.15, 8.26], [8.31, 6.13, 3.81], [7.43, 5.97, 6.57], [0.52, 4.66, 7.66], [5.85, 4.31, 7.82], [1.23, 8.17, 4.08]], "Si": [[7.23, 7.27, 3.16], [1.22, 9.53, 8.12], [6.67, 10.14, 7.55], [3.83, 0.64, 7.63], [1.07, 8.63, 2.55], [0.98, 7.85, 5.66], [5.13, 1.23, 2.28], [7.35, 4.55, 7.3], [4.6, 9.26, 5.65], [4.72, 3.69, 6.8], [3.78, 2.63, 9.37], [0.12, 3.87, 6.34], [0.39, 2.33, 0.83], [3.98, 9.14, 2.57], [3.81, 3.68, 2.32], [8.48, 1.83, 6.41], [8.82, 3.98, 9.98], [4.27, 6.43, 2.69]]}}, "density": {"method": "The volume that VASP's r²SCAN+rVV10 gave after the learned potential's quench.", "known_error": "It was 4% from the measured density (root mean square) in 45 oxide glasses and dense films.", "g_per_cm3": 2.79}, "thermal_conductivity": {"method": "Calculated by the harmonic theory of Allen and Feldman, in r²SCAN+rVV10 without spin, by our plane-wave PAW DFT code. That relaxed the cell's atoms again at its volume, to 0.003 eV/Å, and found its force constants by perturbation theory, at 500 eV and Γ. They were interpolated to 4×4×4 wavevectors, with the long-ranged forces of the Born charges. A mode's diffusivity sums its couplings to the others by the heat flux, and we gave that sum's delta function a Gaussian's standard deviation of 1.6 meV, which is four spacings of the lower half of the modes. The modes have Bose–Einstein statistics, and the structure is frozen at every temperature. Anharmonicity, the long free paths of sound waves, any electrons' heat and a film's interfaces are left out.", "known_error": "It usually reads low, and it failed its check on films. For about 55 bulk oxide glasses at room temperature, it gave a median 0.8 of the measured value, and 0.65 to 1.1 for eight in ten. About a quarter of those were measured as diffusivities, which we multiplied by our own heat capacities. For 19 oxide and nitride films the median was 0.8 too, but that range was 0.5 to 1.6, and it predicted the changes between one laboratory's films no better than assuming none. In–Zn and In–Ga–Zn oxides read 0.45 to 0.75, and no oxide of Hf or Zr could be checked. Other temperatures are nearly unchecked, and the cold values can be much lower still, as Si₃N₄'s was at 100 K.", "at_300_k_w_per_m_k": 1.15, "along_x_y_and_z_at_300_k_w_per_m_k": [1.25, 1.11, 1.09], "by_temperature_w_per_m_k": {"100 K": 0.47, "150 K": 0.719, "200 K": 0.906, "250 K": 1.04, "300 K": 1.15, "400 K": 1.29, "500 K": 1.37, "600 K": 1.43}}, "dielectric_response": {"method": "Perturbation theory in r²SCAN+rVV10 by our DFT code, on a shifted 2×2×2 mesh, with the ions' part from the harmonic modes at Γ. One soft mode can dominate that part in a cell.", "known_error": "These weren't themselves checked against measurements. In 356 oxide cells both constants were a median 2% above those of a method in VASP, whose static constant erred by about 25% against measured oxides. That one was 1.6 to 1.8 times too high for five of nine films with much La or Zr, and only 0.4 to 0.6 of the four highest measured constants, those of Nb₂O₅, SrTa₂O₆, LaLuO₃ and a bismuth borate.", "electronic_dielectric_constant": 2.66, "static_dielectric_constant": 7.12, "mean_born_charges_e": {"Al": 2.78, "N": -2.03, "O": -1.76, "Si": 3.19}}, "run_times": ["r²SCAN+rVV10 relaxation, perturbation theory with a field and Allen–Feldman sums in our DFT code (96 atoms): 322 s on 16 vCPUs (AMD EPYC)."]}